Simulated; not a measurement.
{"material": "Cu(001) on C-ended MoC(0001) (tungsten carbide structure)", "family": "metal films on conducting carbides and nitrides", "design": {"metal": "Cu(001)", "substrate": "MoC(0001):C"}, "interface": "Cu(001) on C-ended MoC(0001) (tungsten carbide structure)", "metal_structure": "fcc", "model": "A clean film on a clean face, at 0 K. It is strained to a common cell with at least six of its atoms to a layer, and never to a smaller one or a multiple of that, even where the two lattices match, so it usually meets the face at many different sites. The work of adhesion is the work to part them, or twice the metal's surface energy if that is less. The contact angle follows from it by the Young–Dupré equation.", "method": "r²SCAN+rVV10 with PAW at 450 eV, in the DFT code. The learned potential PET-MAD searched for the face's reconstruction and the film's placing, and DFT relaxed the lowest that it found, with the ceramic's lower half held and the film's outer layers rigid. There is no dipole correction. Each material's crystal and surface energy, and an insulator's band edges, were calculated once beforehand, and aren't among this design's timed runs.", "check_against_measurements": {"summary": "The work of adhesion was compared with published wetting, mostly read at second hand (Samsonov 1980, Xiao 1996, Nicholas 1998, Frage 2002, and others). Nearly all is of liquid drops, whose works were divided by 0.78, the median ratio of the liquids' measured tensions to the calculated surface energies. Only six pairs on these crystals were scored, too few for a verdict. Changes between Ag, Cu, Co and Ni on TiN were 0.89 J/m² off, against 1.68 for predicting none. The one change of substrate was 2.7 J/m² off, against a single doubtful angle for Co on ZrN, so the least change is supported only for a change of metal. On TiN and TiC, Ag, Cu, Co and Sn came out 0.5 to 1.2 J/m² too high. Pairs that reacted in the laboratory or were disputed were left out, though some are allowed here, such as Co on TiC. The angle was not scored, and the height is unchecked. Those six are all on the rock salt structure. Two that were found later, Cu on Mo₂C and Ag on Ti₂SnC, were missed by 0.1 and 0.2 J/m². The second was calculated to wet fully, so its value is just twice silver's surface energy. The other structures are unchecked, as are films of Sb, Bi and compounds.", "properties": {"work of adhesion": {"bar": "missed, with an error in a change of 1.30 J/m² where at most 0.45 was allowed, on 4 independent changes where 8 were needed", "least_change_taken_as_resolved": "1.5 J/m²"}}}, "warnings": ["This face's ending names its highest atoms, or an ionic crystal's highest cation, which needn't make up its whole outer plane."], "work_of_adhesion_J_per_m2": 4.04, "work_to_part_J_per_m2": 4.85, "work_to_part_before_sides_relax_J_per_m2": 5.48, "work_to_part_by_PET_MAD_J_per_m2": 4.95, "given_back_as_sides_relax_J_per_m2": {"film": 0.09, "ceramic": 0.54}, "contact_angle_degrees": 0, "metal_surface_energy_J_per_m2": 2.02, "ceramic_surface_energy_mean_of_both_faces_J_per_m2": 5.04, "first_layer_above_highest_ceramic_atom_angstrom": 1.3, "first_layer_to_nearest_ceramic_atom": {"Cu–Mo": {"least_angstrom": 2.64, "mean_angstrom": 2.74, "film_atoms": 8, "film_atoms_near_the_least": 8, "near_means_within_angstrom": 0.35}, "Cu–C": {"least_angstrom": 1.91, "mean_angstrom": 1.97, "film_atoms": 8, "film_atoms_near_the_least": 8, "near_means_within_angstrom": 0.35}}, "in_the_top_angstrom_of_a_cell_of_the_bare_face": "1 C", "area_angstrom2": 51.2, "film_principal_strains": [0.0099, -0.0005], "angle_as_laid_between_film_shortest_in_plane_bond_and_face_shortest_repeat_degrees": 0.0, "k_mesh": [5, 3, 1], "crystals": ["MoC is indexed in P-6m2, with a = 2.906 Å, c = 2.815 Å, as DFT relaxed it. It started from the Materials Project's entry mp-2305, which PET-MAD relaxed first."], "structure_relaxed_by_PET_MAD": {"cell_angstrom": [[0.0, 5.033, 0.0], [-10.171, -2.517, 0.0], [0.0, 0.0, 24.687]], "elements": ["Mo", "Mo", "Mo", "Mo", "Mo", "Mo", "Mo", "C", "C", "C", "C", "C", "C", "C", "Mo", "Mo", "Mo", "Mo", "Mo", "Mo", "Mo", "C", "C", "C", "C", "C", "C", "C", "Mo", "Mo", "Mo", "Mo", "Mo", "Mo", "Mo", "C", "C", "C", "C", "C", "C", "C", "Cu", "Cu", "Cu", "Cu", "Cu", "Cu", "Cu", "Cu", "Cu", "Cu", "Cu", "Cu", "Cu", "Cu", "Cu", "Cu", "Cu", "Cu", "Cu", "Cu", "Cu", "Cu", "Cu", "Cu", "Cu", "Cu", "Cu", "Cu", "Cu", "Cu", "Cu", "Cu"], "positions_angstrom": [[-8.718, 0.0, 5.5], [-5.812, 0.0, 5.5], [-7.265, 2.517, 5.5], [-2.906, 0.0, 5.5], [-4.359, 2.517, 5.5], [-10.171, -2.516, 5.5], [-1.453, 2.517, 5.5], [-8.718, 1.678, 6.826], [-5.812, 1.678, 6.826], [-7.265, -0.839, 6.826], [-2.906, 1.678, 6.826], [-4.359, -0.839, 6.826], [0.0, 1.678, 6.826], [-1.453, 4.194, 6.826], [-8.718, -0.0, 8.279], [-5.812, 0.0, 8.279], [-7.265, 2.517, 8.279], [-2.906, 0.0, 8.279], [-4.359, 2.517, 8.279], [0.0, 0.0, 8.279], [-1.453, 2.517, 8.279], [-8.718, 1.678, 9.648], [-5.815, 1.68, 9.655], [-7.26, -0.836, 9.655], [-2.907, 1.678, 9.656], [-4.357, -0.839, 9.648], [0.003, 1.678, 9.656], [-1.452, 4.193, 9.645], [-8.722, -0.008, 11.132], [-5.807, -0.001, 11.144], [-7.269, 2.515, 11.144], [-2.901, -0.005, 11.141], [-4.354, 2.508, 11.132], [-10.176, 2.512, 11.142], [-1.453, 2.503, 11.124], [-8.74, 1.647, 12.329], [-5.817, 1.691, 12.409], [-7.256, -0.829, 12.404], [-2.898, 1.703, 12.475], [-4.336, -0.872, 12.325], [-10.176, -0.814, 12.471], [-1.454, 4.142, 12.298], [-3.928, 5.366, 13.77], [-6.425, 5.366, 13.793], [-8.986, 5.324, 13.758], [-11.634, 5.296, 13.727], [-4.118, 7.834, 13.754], [-6.679, 7.879, 13.793], [-9.176, 2.852, 13.772], [-11.638, 2.85, 13.754], [-2.727, 4.072, 15.588], [-5.256, 4.084, 15.608], [-7.808, 4.092, 15.622], [-10.362, 4.093, 15.614], [-2.742, 6.609, 15.614], [-5.296, 6.609, 15.622], [-7.849, 6.602, 15.61], [-10.379, 6.59, 15.588], [-4.01, 5.346, 17.406], [-6.553, 5.346, 17.406], [-9.096, 5.346, 17.406], [-11.638, 5.346, 17.406], [-4.01, 7.862, 17.406], [-6.553, 7.862, 17.406], [-9.096, 2.829, 17.406], [-11.638, 2.829, 17.406], [-2.739, 4.087, 19.187], [-5.282, 4.087, 19.187], [-7.824, 4.087, 19.187], [-10.367, 4.087, 19.187], [-2.739, 6.604, 19.187], [-5.282, 6.604, 19.187], [-7.824, 6.604, 19.187], [-10.367, 6.604, 19.187]]}, "structure_relaxed_by_DFT": {"cell_angstrom": [[0.0, 5.033, 0.0], [-10.171, -2.517, 0.0], [0.0, 0.0, 24.687]], "elements": ["Mo", "Mo", "Mo", "Mo", "Mo", "Mo", "Mo", "C", "C", "C", "C", "C", "C", "C", "Mo", "Mo", "Mo", "Mo", "Mo", "Mo", "Mo", "C", "C", "C", "C", "C", "C", "C", "Mo", "Mo", "Mo", "Mo", "Mo", "Mo", "Mo", "C", "C", "C", "C", "C", "C", "C", "Cu", "Cu", "Cu", "Cu", "Cu", "Cu", "Cu", "Cu", "Cu", "Cu", "Cu", "Cu", "Cu", "Cu", "Cu", "Cu", "Cu", "Cu", "Cu", "Cu", "Cu", "Cu", "Cu", "Cu", "Cu", "Cu", "Cu", "Cu", "Cu", "Cu", "Cu", "Cu"], "positions_angstrom": [[-8.718, 0.0, 5.5], [-5.812, 0.0, 5.5], [-7.265, 2.517, 5.5], [-2.906, 0.0, 5.5], [-4.359, 2.517, 5.5], [-10.171, -2.516, 5.5], [-1.453, 2.517, 5.5], [-8.718, 1.678, 6.826], [-5.812, 1.678, 6.826], [-7.265, -0.839, 6.826], [-2.906, 1.678, 6.826], [-4.359, -0.839, 6.826], [0.0, 1.678, 6.826], [-1.453, 4.194, 6.826], [-8.718, 0.0, 8.279], [-5.812, 0.0, 8.279], [-7.265, 2.517, 8.279], [-2.906, 0.0, 8.279], [-4.359, 2.517, 8.279], [0.0, 0.0, 8.279], [-1.453, 2.517, 8.279], [-8.717, 1.682, 9.636], [-5.81, 1.683, 9.63], [-7.269, -0.834, 9.63], [-2.906, 1.678, 9.634], [-4.362, -0.835, 9.636], [-0.002, 1.678, 9.633], [-1.454, 4.196, 9.639], [-8.719, -0.021, 11.11], [-5.814, -0.006, 11.111], [-7.266, 2.51, 11.109], [-2.908, -0.004, 11.13], [-4.36, 2.494, 11.111], [-10.17, 2.513, 11.128], [-1.454, 2.484, 11.114], [-8.723, 1.62, 12.304], [-5.823, 1.656, 12.352], [-7.256, -0.861, 12.347], [-2.908, 1.67, 12.424], [-4.355, -0.899, 12.301], [-10.169, -0.848, 12.42], [-1.453, 4.113, 12.279], [-3.914, 5.37, 13.72], [-6.41, 5.326, 13.731], [-8.996, 5.296, 13.738], [-11.634, 5.304, 13.742], [-4.1, 7.814, 13.741], [-6.694, 7.84, 13.731], [-9.198, 2.848, 13.724], [-11.642, 2.898, 13.674], [-2.724, 4.073, 15.518], [-5.258, 4.064, 15.533], [-7.807, 4.071, 15.547], [-10.364, 4.086, 15.552], [-2.741, 6.604, 15.552], [-5.298, 6.589, 15.548], [-7.848, 6.58, 15.534], [-10.384, 6.589, 15.518], [-4.01, 5.333, 17.312], [-6.553, 5.333, 17.312], [-9.095, 5.333, 17.312], [-11.638, 5.333, 17.312], [-4.01, 7.849, 17.312], [-6.553, 7.849, 17.312], [-9.095, 2.816, 17.312], [-11.638, 2.816, 17.312], [-2.738, 4.074, 19.092], [-5.281, 4.074, 19.092], [-7.824, 4.074, 19.092], [-10.367, 4.074, 19.092], [-2.738, 6.591, 19.092], [-5.281, 6.591, 19.092], [-7.824, 6.591, 19.092], [-10.367, 6.591, 19.092]]}, "work_of_adhesion_is_capped": "The calculated work to part is larger than the metal's own work of cohesion, so the work of adhesion is the latter. The work to part is the interface's, and a margin of under about 0.1 J/m² doesn't settle which would break first.", "run_times": ["search of a film's placings with PET-MAD (74 atoms): 57 s on 16 vCPUs (Intel Xeon).", "r²SCAN+rVV10 relaxation of a slab, 5 runs (32 to 74 atoms): 58 to 138 s each on 16 vCPUs (AMD EPYC)."]}